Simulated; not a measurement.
{"material": "Fe(110) on TiO₂(110) (rutile structure)", "family": "metal films on oxides and halides", "design": {"metal": "Fe(110)", "substrate": "TiO2(110)"}, "interface": "Fe(110) on TiO₂(110) (rutile structure)", "metal_structure": "bcc", "model": "A clean film on a clean face, at 0 K. It is strained to a common cell with at least six of its atoms to a layer, and never to a smaller one or a multiple of that, even where the two lattices match, so it usually meets the face at many different sites. The work of adhesion is the work to part them, or twice the metal's surface energy if that is less. The contact angle follows from it by the Young–Dupré equation.", "method": "r²SCAN+rVV10 with PAW, in the DFT code. The film was then moved to slabs of six and of seven layers, relaxed beforehand in the face's smallest cell. The work to part is the mean on those two, and the DFT structure and the distances are on seven layers. The ceramic's surface energy is the mean for slabs of six and of seven layers, which give 0.87 and 0.96 J/m², by r²SCAN+rVV10, with its own PAW datasets and a smooth cutoff centred on 540 eV. Those two had every atom free, 0.05 eV of smearing and a dipole correction. Each material's crystal, the ceramic's surface energy, the metal's and an insulator's band edges were calculated once beforehand, and aren't among this design's timed runs. The crystals and edges are from the DFT code, and a surface energy whose method isn't given above is from the DFT code.", "check_against_measurements": {"summary": "The work of adhesion was compared with published wetting, mostly read at second hand (Harding 1970, Ogino 1973, Li 1992, Gladkikh 2015, and others). Nearly all is of liquid drops, whose works were divided by 0.78, the median ratio of the liquids' measured tensions to the calculated surface energies. On 46 pairs, changes were 0.73 J/m² off, against 0.84 for predicting none, but changes of substrate alone were no better than predicting none, and Fe, Co and Ni on silica came out about 1 J/m² too low. So the least change is supported only for a change of metal. A single contact angle, fitted to all pairs, does better, at 0.60. Pairs that reacted in the laboratory were left out, though some are allowed here, such as Ti on MgO. The angle was not scored, and the height and the barrier are unchecked. Three pairs that were found later, on Y₂O₃ and BaTiO₃, were missed by 0.4 to 0.6 J/m², and leave those figures nearly as they are. Only 16 of the listed crystals were compared, so the rest are unchecked, as are films of Sb, Bi and compounds.", "properties": {"work of adhesion": {"bar": "missed, with an error in a change of 0.73 J/m² where at most 0.45 was allowed, and 73% of signs right where 80% were needed", "least_change_taken_as_resolved": "0.8 J/m²"}}, "failed": {"a work of adhesion's change between two substrates": "an error in a change of 0.68 J/m², against a bar of 0.45 and 0.60 for predicting no change"}}, "warnings": ["PET-MAD has no spin and distorts iron films, so this placing is little better than random. A defect left in the film can lower the work by about 0.25 J/m².", "The pair was screened for reactions by a potential with no spin, which can miss this metal's.", "There is no Hubbard U, and no spin unless the metal is a magnet, so electrons that pass to the oxide's cations are poorly described."], "caution": "Some of these results are doubtful; see the notes after them.", "work_of_adhesion_J_per_m2": 1.73, "work_to_part_J_per_m2": 1.73, "work_to_part_before_sides_relax_J_per_m2": null, "work_to_part_by_PET_MAD_J_per_m2": null, "given_back_as_sides_relax_J_per_m2": null, "contact_angle_degrees": 113, "metal_surface_energy_J_per_m2": 2.84, "ceramic_surface_energy_mean_of_both_faces_J_per_m2": 0.91, "first_layer_above_highest_ceramic_atom_angstrom": 1.37, "first_layer_to_nearest_ceramic_atom": {"Fe–O": {"least_angstrom": 1.88, "mean_angstrom": 2.2, "film_atoms": 13, "film_atoms_near_the_least": 8, "near_means_within_angstrom": 0.35}, "Fe–Ti": {"least_angstrom": 2.36, "mean_angstrom": 2.97, "film_atoms": 13, "film_atoms_near_the_least": 1, "near_means_within_angstrom": 0.35}}, "in_the_top_angstrom_of_a_cell_of_the_bare_face": "1 O", "area_angstrom2": 76.5, "film_principal_strains": [0.0211, 0.0005], "angle_as_laid_between_film_shortest_in_plane_bond_and_face_shortest_repeat_degrees": 23.7, "k_mesh": [4, 3, 1], "electron_barrier_with_HSE06_edges_eV": null, "ceramic_HSE06_gap_on_its_mesh_eV": 3.39, "barrier_range_over_the_middle_atoms_eV": null, "barrier_definition": "The bulk's HSE06 conduction edge, lined up on the electrostatic potential at the slab's middle atoms, less the slab's r²SCAN+rVV10 Fermi level. The range is the span of those atoms' line-ups. That span is between single sites of a thin, relaxed slab, and isn't the mean's error. In 173 test designs the innermost atoms alone moved the mean by at most about 0.25 eV.", "bulk_HSE06_and_r2SCAN_edges_seconds_on_16_CPUs": 7, "structure_relaxed_by_PET_MAD": {"cell_angstrom": [[-6.482, 2.952, 0.0], [-6.482, -8.855, 0.0], [0.0, 0.0, 26.849]], "elements": ["O", "O", "O", "O", "Ti", "Ti", "Ti", "Ti", "Ti", "Ti", "Ti", "Ti", "O", "O", "O", "O", "O", "O", "O", "O", "O", "O", "O", "O", "O", "O", "O", "O", "Ti", "Ti", "Ti", "Ti", "Ti", "Ti", "Ti", "Ti", "O", "O", "O", "O", "O", "O", "O", "O", "O", "O", "O", "O", "O", "O", "O", "O", "Ti", "Ti", "Ti", "Ti", "Ti", "Ti", "Ti", "Ti", "O", "O", "O", "O", "O", "O", "O", "O", "O", "O", "O", "O", "Fe", "Fe", "Fe", "Fe", "Fe", "Fe", "Fe", "Fe", "Fe", "Fe", "Fe", "Fe", "Fe", "Fe", "Fe", "Fe", "Fe", "Fe", "Fe", "Fe", "Fe", "Fe", "Fe", "Fe", "Fe", "Fe", "Fe", "Fe", "Fe", "Fe", "Fe", "Fe", "Fe", "Fe", "Fe", "Fe", "Fe", "Fe", "Fe", "Fe", "Fe", "Fe", "Fe", "Fe", "Fe", "Fe", "Fe", "Fe", "Fe", "Fe", "Fe", "Fe"], "positions_angstrom": [[-9.721, -5.894, 5.5], [-9.721, -2.942, 5.5], [-3.239, 0.01, 5.5], [-3.239, -2.942, 5.5], [-6.48, -5.902, 6.844], [-6.48, -2.95, 6.844], [-12.962, -5.902, 6.844], [-6.48, 0.002, 6.844], [-9.721, -4.412, 6.58], [-3.239, -4.412, 6.58], [-9.721, -7.364, 6.58], [-3.239, -1.46, 6.58], [-11.76, -4.42, 6.556], [-5.279, -4.42, 6.556], [-5.279, 1.484, 6.556], [-5.279, -1.468, 6.556], [-7.681, -4.42, 6.554], [-7.681, -1.468, 6.554], [-7.681, -7.371, 6.554], [-1.199, -1.468, 6.554], [-9.721, -5.902, 8.021], [-9.721, -2.95, 8.021], [-3.239, 0.001, 8.021], [-3.239, -2.95, 8.021], [-6.482, -5.902, 8.69], [-6.482, -2.95, 8.69], [-6.482, -8.854, 8.69], [-6.482, 0.002, 8.69], [-9.723, -5.904, 9.963], [-9.723, -2.952, 9.963], [-3.241, 0.0, 9.963], [-3.241, -2.952, 9.963], [-6.482, -4.428, 9.963], [-6.482, -1.476, 9.963], [-6.482, -7.38, 9.963], [-6.482, 1.476, 9.963], [-8.454, -4.428, 9.963], [-8.454, -1.476, 9.963], [-8.454, -7.38, 9.963], [-1.972, -1.476, 9.963], [-10.991, -4.428, 9.963], [-4.509, -4.428, 9.963], [-4.509, 1.476, 9.963], [-4.509, -1.476, 9.963], [-6.482, -5.937, 11.272], [-6.501, -2.942, 11.125], [-6.478, -8.857, 11.281], [-6.491, 0.02, 11.281], [-9.713, -5.803, 11.997], [-9.693, -3.073, 12.008], [-3.262, -0.104, 12.001], [-3.189, -2.827, 11.997], [-6.362, -5.862, 13.176], [-6.482, -2.971, 13.918], [-6.501, -8.862, 13.259], [-6.515, -0.039, 13.194], [-9.704, -4.43, 13.485], [-3.323, -4.423, 12.925], [-9.716, -7.37, 12.944], [-3.252, -1.464, 13.451], [-11.738, -4.448, 13.625], [-5.235, -4.318, 13.153], [-5.198, 1.446, 13.322], [-5.201, -1.364, 13.715], [-7.713, -4.597, 13.716], [-7.764, -1.529, 13.456], [-7.761, -7.345, 13.288], [-1.23, -1.498, 13.575], [-9.934, -6.112, 14.456], [-9.967, -2.76, 14.432], [-3.005, 0.159, 14.496], [-3.134, -3.138, 14.453], [-14.521, -4.746, 15.294], [-12.266, -4.665, 15.576], [-9.724, -5.426, 16.113], [-13.733, -2.214, 15.62], [-16.05, -6.548, 16.142], [-13.742, -7.367, 15.529], [-11.45, -6.988, 15.369], [-16.876, -8.956, 16.104], [-14.523, -9.768, 15.397], [-18.642, -6.496, 15.669], [-11.15, -2.5, 15.924], [-15.299, -12.047, 15.853], [-19.404, -8.759, 16.148], [-14.866, -3.449, 17.448], [-12.647, -3.385, 17.484], [-10.244, -3.721, 17.591], [-7.795, -4.036, 17.649], [-16.53, -4.932, 17.47], [-13.819, -5.725, 17.387], [-11.467, -5.81, 17.541], [-17.592, -7.534, 17.591], [-14.895, -8.096, 17.446], [-12.433, -7.951, 17.411], [-18.278, -10.0, 17.609], [-15.784, -10.374, 17.457], [-13.471, -10.075, 17.529], [-15.122, -4.713, 19.331], [-12.629, -4.94, 19.331], [-10.136, -5.167, 19.331], [-14.125, -2.442, 19.331], [-16.119, -6.984, 19.331], [-13.626, -7.211, 19.331], [-11.133, -7.438, 19.331], [-17.116, -9.254, 19.331], [-14.623, -9.481, 19.331], [-18.612, -6.757, 19.331], [-11.632, -2.67, 19.331], [-15.621, -11.752, 19.331], [-19.609, -9.027, 19.331], [-15.87, -3.464, 21.349], [-13.377, -3.691, 21.349], [-10.884, -3.918, 21.349], [-8.391, -4.145, 21.349], [-16.867, -5.735, 21.349], [-14.374, -5.962, 21.349], [-11.881, -6.189, 21.349], [-17.864, -8.006, 21.349], [-15.371, -8.233, 21.349], [-12.878, -8.46, 21.349], [-18.861, -10.276, 21.349], [-16.368, -10.503, 21.349], [-13.875, -10.73, 21.349]]}, "structure_relaxed_by_DFT": {"cell_angstrom": [[-6.482, 2.952, 0.0], [-6.482, -8.855, 0.0], [0.0, 0.0, 40.55]], "elements": ["O", "O", "O", "O", "Ti", "Ti", "Ti", "Ti", "Ti", "Ti", "Ti", "Ti", "O", "O", "O", "O", "O", "O", "O", "O", "O", "O", "O", "O", "O", "O", "O", "O", "Ti", "Ti", "Ti", "Ti", "Ti", "Ti", "Ti", "Ti", "O", "O", "O", "O", "O", "O", "O", "O", "O", "O", "O", "O", "O", "O", "O", "O", "Ti", "Ti", "Ti", "Ti", "Ti", "Ti", "Ti", "Ti", "O", "O", "O", "O", "O", "O", "O", "O", "O", "O", "O", "O", "O", "O", "O", "O", "Ti", "Ti", "Ti", "Ti", "Ti", "Ti", "Ti", "Ti", "O", "O", "O", "O", "O", "O", "O", "O", "O", "O", "O", "O", "O", "O", "O", "O", "Ti", "Ti", "Ti", "Ti", "Ti", "Ti", "Ti", "Ti", "O", "O", "O", "O", "O", "O", "O", "O", "O", "O", "O", "O", "O", "O", "O", "O", "Ti", "Ti", "Ti", "Ti", "Ti", "Ti", "Ti", "Ti", "O", "O", "O", "O", "O", "O", "O", "O", "O", "O", "O", "O", "O", "O", "O", "O", "Ti", "Ti", "Ti", "Ti", "Ti", "Ti", "Ti", "Ti", "O", "O", "O", "O", "O", "O", "O", "O", "O", "O", "O", "O", "Fe", "Fe", "Fe", "Fe", "Fe", "Fe", "Fe", "Fe", "Fe", "Fe", "Fe", "Fe", "Fe", "Fe", "Fe", "Fe", "Fe", "Fe", "Fe", "Fe", "Fe", "Fe", "Fe", "Fe", "Fe", "Fe", "Fe", "Fe", "Fe", "Fe", "Fe", "Fe", "Fe", "Fe", "Fe", "Fe", "Fe", "Fe", "Fe", "Fe", "Fe", "Fe", "Fe", "Fe", "Fe", "Fe", "Fe", "Fe", "Fe", "Fe", "Fe", "Fe"], "positions_angstrom": [[-9.637, -5.908, 5.492], [-9.637, -2.956, 5.492], [-3.155, -0.005, 5.492], [-9.637, -0.005, 5.492], [-6.396, -5.908, 7.001], [-6.396, -2.956, 7.001], [0.086, -0.005, 7.0], [-6.396, -0.005, 7.001], [-9.637, -4.432, 6.552], [-9.637, -1.481, 6.553], [-3.155, 1.471, 6.552], [-9.637, 1.471, 6.552], [-11.657, -4.432, 6.66], [-11.657, -1.48, 6.661], [-5.175, 1.471, 6.66], [-11.657, 1.471, 6.661], [-7.617, -4.432, 6.66], [-7.617, -1.481, 6.66], [-1.135, 1.471, 6.659], [-7.617, 1.471, 6.659], [-9.637, -5.908, 8.041], [-9.637, -2.957, 8.041], [-3.156, -0.005, 8.041], [-9.637, -0.005, 8.041], [-6.429, -5.906, 21.832], [-6.427, -2.958, 21.846], [0.054, -0.006, 21.824], [-6.426, -0.009, 21.832], [-9.664, -5.895, 23.014], [-9.681, -2.966, 23.023], [-3.188, -0.019, 23.011], [-9.653, 0.004, 23.021], [-6.429, -4.366, 23.168], [-6.424, -1.548, 23.168], [0.044, 1.497, 22.996], [-6.415, 1.445, 22.996], [-8.394, -4.447, 23.106], [-8.404, -1.475, 23.154], [-1.914, 1.476, 23.138], [-8.386, 1.471, 23.084], [-10.95, -4.434, 23.075], [-10.932, -1.488, 23.148], [-4.459, 1.464, 23.13], [-10.942, 1.484, 23.096], [-6.415, -5.933, 24.41], [-6.428, -2.956, 24.376], [0.055, -0.007, 24.388], [-6.439, 0.017, 24.412], [-9.714, -5.833, 25.088], [-9.68, -3.065, 25.084], [-3.164, -0.084, 25.086], [-9.675, 0.101, 25.083], [-6.405, -5.886, 26.26], [-6.442, -2.96, 26.907], [0.043, -0.008, 26.198], [-6.471, -0.033, 26.261], [-9.671, -4.439, 26.51], [-9.681, -1.483, 26.079], [-3.195, 1.47, 26.089], [-9.692, 1.474, 26.502], [-11.721, -4.483, 26.736], [-11.676, -1.445, 26.381], [-5.168, 1.463, 26.433], [-11.651, 1.573, 26.702], [-7.712, -4.542, 26.699], [-7.688, -1.517, 26.38], [-1.226, 1.473, 26.416], [-7.641, 1.514, 26.731], [-9.693, -6.089, 27.653], [-9.873, -2.793, 27.572], [-3.181, 0.164, 27.651], [-9.5, -0.166, 27.574], [-3.178, -5.91, 18.574], [-3.175, -2.957, 18.574], [3.307, -0.002, 18.57], [-3.178, -0.008, 18.57], [-6.422, -5.901, 19.862], [-6.417, -2.956, 19.874], [0.065, -0.005, 19.796], [-6.412, -0.012, 19.863], [-3.176, -4.435, 19.78], [-3.168, -1.485, 19.778], [3.298, 1.47, 19.78], [-3.176, 1.469, 19.772], [-5.152, -4.433, 19.858], [-5.151, -1.482, 19.858], [1.331, 1.47, 19.854], [-5.151, 1.472, 19.85], [-7.684, -4.432, 19.852], [-7.683, -1.482, 19.851], [-1.202, 1.469, 19.843], [-7.685, 1.472, 19.847], [-3.172, -5.906, 21.124], [-3.182, -2.96, 21.123], [3.302, -0.012, 21.119], [-3.173, 0.002, 21.118], [0.072, -5.908, 15.334], [0.073, -2.959, 15.329], [6.554, -0.002, 15.329], [0.072, -0.005, 15.325], [-3.166, -5.908, 16.478], [-3.17, -2.957, 16.478], [3.312, -0.004, 16.478], [-3.166, -0.005, 16.477], [0.074, -4.434, 16.645], [0.074, -1.491, 16.613], [6.554, 1.473, 16.645], [0.072, 1.482, 16.613], [-1.896, -4.433, 16.592], [-1.895, -1.48, 16.587], [4.586, 1.472, 16.591], [-1.896, 1.47, 16.588], [-4.441, -4.432, 16.586], [-4.441, -1.481, 16.586], [2.04, 1.471, 16.582], [-4.442, 1.472, 16.583], [0.072, -5.908, 17.883], [0.072, -2.954, 17.877], [6.554, -0.008, 17.877], [0.072, -0.005, 17.869], [3.319, -5.909, 12.045], [3.32, -2.957, 12.044], [9.801, -0.005, 12.045], [3.319, -0.005, 12.045], [0.079, -5.908, 13.439], [0.079, -2.958, 13.423], [6.56, -0.003, 13.423], [0.079, -0.005, 13.424], [3.32, -4.434, 13.226], [3.32, -1.483, 13.226], [9.802, 1.469, 13.226], [3.319, 1.469, 13.226], [1.34, -4.433, 13.333], [1.34, -1.481, 13.331], [7.822, 1.471, 13.333], [1.34, 1.472, 13.332], [-1.183, -4.433, 13.329], [-1.184, -1.482, 13.328], [5.298, 1.471, 13.329], [-1.184, 1.472, 13.328], [3.319, -5.908, 14.596], [3.319, -2.956, 14.595], [9.801, -0.004, 14.596], [3.32, -0.004, 14.595], [6.565, -5.908, 8.793], [6.565, -2.956, 8.793], [13.047, -0.005, 8.794], [6.565, -0.004, 8.793], [3.324, -5.908, 9.864], [3.323, -2.957, 9.864], [9.806, -0.005, 9.864], [3.324, -0.005, 9.864], [6.564, -4.432, 10.185], [6.564, -1.48, 10.185], [13.046, 1.47, 10.189], [6.564, 1.473, 10.189], [4.609, -4.432, 10.041], [4.609, -1.481, 10.041], [11.091, 1.471, 10.042], [4.609, 1.471, 10.042], [2.039, -4.432, 10.04], [2.038, -1.481, 10.039], [8.52, 1.471, 10.04], [2.038, 1.471, 10.039], [6.565, -5.908, 11.355], [6.565, -2.956, 11.354], [13.046, -0.005, 11.356], [6.565, -0.005, 11.355], [-14.835, -4.5, 28.844], [-12.417, -4.714, 28.893], [-9.951, -5.096, 29.233], [-13.864, -2.182, 28.948], [-15.919, -6.741, 29.234], [-13.45, -7.121, 28.891], [-11.033, -7.338, 28.829], [-16.996, -8.956, 29.161], [-14.473, -9.415, 28.959], [-18.488, -6.701, 28.954], [-11.396, -2.42, 28.96], [-15.36, -11.737, 29.163], [-19.417, -8.87, 29.265], [-15.653, -3.345, 31.045], [-13.18, -3.546, 30.963], [-10.71, -3.756, 31.048], [-8.187, -4.031, 31.101], [-16.713, -5.546, 31.044], [-14.179, -5.792, 30.964], [-11.703, -6.052, 30.961], [-17.695, -7.812, 31.101], [-15.172, -8.086, 31.048], [-12.703, -8.296, 30.963], [-18.65, -10.16, 31.068], [-16.182, -10.349, 31.035], [-13.715, -10.538, 31.069], [-14.941, -4.562, 33.034], [-12.448, -4.789, 33.034], [-9.955, -5.016, 33.034], [-13.944, -2.291, 33.034], [-15.938, -6.832, 33.034], [-13.445, -7.06, 33.034], [-10.952, -7.287, 33.034], [-16.936, -9.103, 33.034], [-14.443, -9.33, 33.034], [-18.431, -6.605, 33.034], [-11.451, -2.518, 33.034], [-15.44, -11.601, 33.034], [-19.429, -8.876, 33.034], [-15.689, -3.313, 35.052], [-13.196, -3.54, 35.052], [-10.703, -3.767, 35.052], [-8.21, -3.994, 35.052], [-16.686, -5.584, 35.052], [-14.193, -5.811, 35.052], [-11.7, -6.038, 35.052], [-17.683, -7.854, 35.052], [-15.19, -8.081, 35.052], [-12.697, -8.308, 35.052], [-18.681, -10.125, 35.052], [-16.188, -10.352, 35.052], [-13.695, -10.579, 35.052]]}, "notes_on_the_results": {"warnings": ["The energies of rutile's (110) slabs swing between odd and even numbers of layers. The work to part is 1.64 J/m² on six layers and 1.81 on seven, and thicker slabs weren't tried under this film."], "why_null": "work_to_part_before_sides_relax_J_per_m2, work_to_part_by_PET_MAD_J_per_m2 and given_back_as_sides_relax_J_per_m2 weren't calculated for the slabs that give the work to part. Values of electron_barrier_with_HSE06_edges_eV and barrier_range_over_the_middle_atoms_eV that aren't known to be sound are left out."}, "run_times": ["search of a film's placings with PET-MAD (124 atoms): 197 s on 16 vCPUs (AMD EPYC).", "r²SCAN+rVV10 relaxation of a slab (124 atoms): 3,591 s on 60 vCPUs (AMD EPYC).", "r²SCAN+rVV10 relaxation of a slab, 5 runs (52 to 72 atoms): 37 to 562 s each on 16 vCPUs (AMD EPYC).", "r²SCAN+rVV10 relaxation of a joined cell, with spin, in the DFT code (196 atoms): 2,021 s on 32 vCPUs (Intel Xeon).", "r²SCAN+rVV10 relaxation of a bare slab, 2 runs (144 atoms): 95 to 400 s each on 16 vCPUs (AMD EPYC).", "r²SCAN+rVV10 relaxation of a bare film, with spin, in the DFT code, 4 runs (52 atoms): 174 to 894 s each on 16 vCPUs (AMD EPYC, Intel Xeon).", "r²SCAN+rVV10 relaxation of a joined cell, with spin, in the DFT code (220 atoms): 1,499 s on 60 vCPUs (AMD EPYC).", "r²SCAN+rVV10 relaxation of a bare slab, 2 runs (168 atoms): 212 to 340 s each on 32 vCPUs (AMD EPYC, Intel Xeon)."]}